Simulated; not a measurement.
{"material": "amorphous SiO₂/largely crystalline HfO₂ with an oxide layer of 75% Zr and 25% Dy", "family": "dipole layers between amorphous silica and largely crystalline hafnia", "design": {"dopant": "Dy", "codopant": "Zr", "share": 75}, "added_cations_1e14_per_cm2": {"Dy": 1.81, "Zr": 5.44}, "method": "Learned potentials made this structure. NEP89 quenched the two films, and PET-MAD relaxed them, and then, with every mass set to 25 u, melted the middle of the stack at 5000 K, held it at 3200 K for 4.5 ps, cooled it to 1400 K in 9 ps and then to 100 K, and relaxed it. r²SCAN in our DFT code at 500 eV (PAW, Γ point, dipole correction) then relaxed it for up to 12 steps, towards 0.12 eV/Å. Atoms tagged 0 stayed where the potentials put them, and those tagged 2 moved as one body. The undoped stacks' and crystalline oxides' values were calculated beforehand in our DFT code, with the same PAW files. A threshold shift is the vacuum step of a blank, which is the same stack with a layer of HfO₂, less this stack's. The learned potential is poor for open 4f shells, so it melted Y in place of Dy, and only the DFT relaxation tells the two apart. There Dy is trivalent, with its 4f electrons held in the core, so their levels are left out of the gap.", "check_against_measurements": "This method missed its check: for six elements, differences between mean shifts were 0.32 V off, where 0.25 was allowed and predicting no change gives 0.44. That supports a large change's direction, and not its size. The other quantities are unchecked. Measured with Dy alone, in other stacks: about −0.25 V from a 1 nm cap, of which an unknown share reached the interface (Van Elshocht et al., Journal of Vacuum Science and Technology B 27, 209, 2009). No measured shift was compared for Zr.", "limits": "There is no silicon channel, gate metal or fixed charge, and the layer was put at the interface by hand. The potentials have no explicit long-range electrostatics. PET-MAD's energies favour large dipoles more than r²SCAN's do, so it probably exaggerates differences between layers. The slab's free faces can set its gap. The melt's height is fixed by an assumed volume for each oxide, which the added thickness mostly repeats.", "note": "This is one small glass. Its step scatters from glass to glass by 0.6 to 1.2 V, depending on the layer, so only the mean of many is a prediction. A state's shares are as our DFT code divides it among the atoms, and another division would give other shares.", "caution": "Some of these results are doubtful; see the notes after them.", "zero_of_the_shifts": "The blank only adds HfO₂ to HfO₂, which should shift nothing, yet its vacuum step lies 0.26 ± 0.05 V from that of the stack with no layer, for an unknown cause. So the zero of these shifts is unsure by about that much, and those from the blank were mostly more negative than the measured ones. This layer's mean shift is negative from the blank and positive from the stack with no layer, so the calculation doesn't show which way it moves a threshold.", "threshold_shift_of_all_cells_V": {"mean": -0.199, "standard_error": 0.063, "cells": 128, "mean_from_the_stack_with_no_layer": 0.065}, "r2SCAN": {"vacuum_step_hafnia_less_silica_eV": -1.52, "slab_gap_eV": 4.289, "highest_filled_state_shares": {"Si": 0.01, "O": 0.95, "Hf": 0.02, "Zr": 0.01, "Dy": 0.01}, "lowest_empty_state_shares": {"Si": 0.0, "O": 0.4, "Hf": 0.59, "Zr": 0.01, "Dy": 0.0}, "threshold_shift_V": 0.279, "largest_force_left_eV_per_angstrom": 0.078, "dopants": {"Dy": {"effective_coordination_number": 5.26, "oxygen_bond_angstrom": 2.284, "share_of_its_oxygens_on_Si": 0.3, "share_of_its_oxygens_on_Hf": 0.6}, "Zr": {"effective_coordination_number": 5.38, "oxygen_bond_angstrom": 2.083, "share_of_its_oxygens_on_Si": 0.33, "share_of_its_oxygens_on_Hf": 0.56}}, "Si_O_Si_bridges": 43, "oxygens_on_one_Si": 10, "O_O_bonds": 0}, "structure_from_the_learned_potentials": {"cell_angstrom": [10.5, 10.5, 29.0], "elements": "Si Si O O O O Si Si O Si Si Si O O Si O O O O O Si Si Si O Si Si O O Si Si O Si O O O O O Si Si O O O O O O O O O O O Si O Si O O O Si O O O Si O O O O O O O O Si Si O O O O O Hf Hf Hf O O O Hf O O O O O Hf O Hf O Hf O O O O Hf O O Hf O Hf Hf Hf O O Hf Hf O Hf O O O O O Hf O O O O O Hf Hf Hf O Hf O Hf O O O O O O Hf O O O O O Hf O Hf O Zr O O Zr O Zr O O O Zr O O Zr O O Dy O O O Zr Dy O", "tags": "11101110100010000010101010011111000100001110011001001010010111100110010111211111121212222121212112221222111211222212111221212112221111222222112111111111111111111111111", "positions_angstrom": [[2.695, 8.93, 12.758], [8.065, 1.103, 9.144], [2.001, 5.759, 9.583], [2.651, 1.291, 7.194], [5.925, 3.308, 15.338], [7.437, 10.232, 12.155], [7.287, 1.031, 13.066], [8.625, 1.405, 6.085], [8.102, 7.815, 12.856], [2.862, 2.906, 7.125], [1.826, 6.92, 8.478], [10.411, 3.842, 6.035], [1.845, 7.542, 13.018], [6.499, 3.457, 7.358], [7.624, 4.631, 7.402], [4.256, 3.054, 6.204], [7.015, 5.874, 6.578], [8.949, 10.359, 5.662], [4.005, 8.581, 13.674], [7.37, 8.236, 5.537], [0.037, 0.325, 10.998], [3.783, 0.12, 7.232], [3.022, 4.53, 9.869], [3.461, 9.398, 6.201], [8.307, 8.907, 11.692], [7.291, 8.768, 8.743], [8.755, 1.414, 7.728], [5.88, 6.068, 14.507], [9.748, 2.877, 12.355], [7.867, 3.955, 10.279], [0.225, 1.645, 11.944], [5.332, 5.106, 11.524], [2.096, 7.242, 5.332], [6.136, 8.044, 7.853], [7.091, 1.838, 5.599], [2.488, 5.076, 13.521], [9.135, 4.276, 6.948], [0.604, 6.722, 5.819], [6.324, 7.329, 6.389], [3.176, 3.6, 8.583], [4.629, 4.107, 12.62], [9.892, 9.432, 11.647], [7.414, 2.438, 9.827], [7.843, 4.937, 8.966], [9.776, 2.42, 5.453], [7.728, 8.299, 10.262], [1.427, 0.166, 10.174], [1.421, 3.504, 6.618], [3.222, 7.095, 7.654], [9.31, 3.834, 11.073], [3.409, 7.758, 6.176], [8.639, 8.682, 7.784], [5.753, 1.884, 14.64], [4.869, 7.239, 5.668], [1.611, 8.353, 9.176], [10.0, 7.893, 5.554], [8.78, 8.806, 6.135], [3.189, 9.078, 11.195], [7.026, 10.352, 8.991], [6.86, 4.639, 11.345], [3.039, 3.748, 12.72], [4.999, 6.574, 12.07], [2.444, 3.78, 11.19], [5.224, 0.85, 7.008], [3.758, 9.966, 8.693], [2.737, 2.417, 13.503], [4.555, 4.975, 10.109], [0.204, 5.249, 5.198], [0.657, 6.54, 7.436], [2.55, 9.544, 9.786], [5.748, 2.313, 6.486], [9.332, 0.711, 10.016], [0.156, 1.204, 15.136], [3.802, 2.624, 19.837], [7.93, 2.463, 23.796], [8.725, 2.252, 16.551], [7.732, 5.828, 18.57], [4.912, 4.323, 19.576], [4.515, 8.026, 19.739], [6.294, 5.951, 20.055], [3.624, 0.732, 18.141], [2.68, 5.967, 23.79], [10.458, 7.452, 19.704], [10.371, 2.465, 23.739], [8.744, 8.93, 15.604], [7.932, 5.961, 23.791], [2.673, 9.466, 23.794], [10.325, 7.718, 21.782], [9.076, 7.714, 23.369], [3.792, 6.112, 19.223], [6.489, 9.462, 22.269], [1.109, 5.888, 20.163], [9.077, 0.712, 23.371], [4.259, 8.572, 17.809], [7.602, 4.209, 21.979], [5.957, 9.478, 20.087], [8.834, 0.41, 18.305], [3.823, 0.714, 23.369], [5.075, 0.712, 21.784], [7.604, 0.71, 21.983], [2.442, 2.493, 18.291], [5.076, 7.712, 21.782], [3.823, 7.715, 23.366], [3.826, 4.214, 23.371], [10.247, 0.846, 19.674], [6.165, 0.888, 17.856], [2.027, 2.554, 16.276], [1.24, 5.967, 22.263], [9.318, 0.241, 16.262], [6.911, 6.4, 16.813], [6.49, 5.961, 22.268], [7.603, 7.714, 21.981], [5.075, 4.213, 21.786], [10.327, 0.714, 21.783], [0.495, 9.42, 19.973], [10.372, 5.966, 23.736], [2.476, 5.768, 17.515], [9.09, 5.92, 20.105], [6.408, 4.148, 18.118], [2.353, 7.718, 21.975], [2.355, 0.717, 21.977], [3.754, 6.069, 15.966], [6.489, 2.46, 22.269], [7.676, 2.314, 18.27], [1.237, 9.467, 22.264], [6.32, 2.399, 20.074], [5.026, 0.827, 19.637], [10.367, 9.467, 23.738], [1.24, 2.466, 22.266], [2.678, 2.466, 23.795], [6.087, 8.847, 15.507], [9.149, 7.391, 18.108], [9.024, 2.519, 19.784], [2.848, 9.914, 16.113], [5.114, 9.462, 23.736], [9.077, 4.211, 23.366], [5.12, 2.462, 23.743], [5.122, 5.966, 23.742], [7.925, 9.463, 23.802], [2.354, 4.216, 21.979], [9.005, 4.367, 18.017], [10.279, 4.231, 19.666], [10.326, 4.212, 21.78], [2.182, 9.608, 18.024], [1.061, 2.535, 20.103], [2.232, 0.993, 14.825], [8.396, 2.15, 12.84], [1.116, 0.901, 18.229], [7.384, 7.503, 14.764], [9.218, 6.49, 14.987], [5.496, 5.012, 16.272], [10.322, 3.825, 13.563], [1.173, 4.227, 18.069], [7.17, 0.886, 14.75], [10.214, 7.601, 16.441], [1.012, 5.971, 15.915], [4.486, 1.096, 15.239], [4.954, 10.017, 16.534], [3.857, 4.12, 17.709], [0.362, 9.476, 16.828], [0.011, 3.39, 15.923], [1.426, 7.525, 18.085], [3.146, 9.373, 19.954], [5.817, 1.741, 13.004], [3.992, 6.619, 13.802], [0.454, 5.991, 13.619], [1.93, 10.223, 13.284]]}, "structure_after_r2SCAN": {"cell_angstrom": [10.5, 10.5, 29.0], "elements": "Si Si O O O O Si Si O Si Si Si O O Si O O O O O Si Si Si O Si Si O O Si Si O Si O O O O O Si Si O O O O O O O O O O O Si O Si O O O Si O O O Si O O O O O O O O Si Si O O O O O Hf Hf Hf O O O Hf O O O O O Hf O Hf O Hf O O O O Hf O O Hf O Hf Hf Hf O O Hf Hf O Hf O O O O O Hf O O O O O Hf Hf Hf O Hf O Hf O O O O O O Hf O O O O O Hf O Hf O Zr O O Zr O Zr O O O Zr O O Zr O O Dy O O O Zr Dy O", "tags": "11101110100010000010101010011111000100001110011001001010010111100110010111211111121212222121212112221222111211222212111221212112221111222222112111111111111111111111111", "positions_angstrom": [[2.729, 8.826, 12.685], [8.082, 1.086, 9.144], [2.027, 5.769, 9.587], [2.651, 1.291, 7.194], [5.998, 3.21, 15.19], [7.514, 10.163, 12.057], [7.338, 0.966, 12.942], [8.625, 1.405, 6.085], [8.192, 7.727, 12.761], [2.862, 2.906, 7.125], [1.826, 6.92, 8.478], [10.411, 3.842, 6.035], [1.946, 7.398, 12.914], [6.499, 3.457, 7.358], [7.624, 4.631, 7.402], [4.256, 3.054, 6.204], [7.015, 5.874, 6.578], [8.949, 10.359, 5.662], [4.028, 8.521, 13.632], [7.37, 8.236, 5.537], [0.078, 0.274, 10.95], [3.783, 0.12, 7.232], [3.055, 4.542, 9.852], [3.461, 9.398, 6.201], [8.378, 8.836, 11.622], [7.291, 8.768, 8.743], [8.755, 1.414, 7.728], [5.959, 5.965, 14.396], [9.797, 2.813, 12.281], [7.907, 3.936, 10.26], [0.276, 1.587, 11.898], [5.387, 5.079, 11.479], [2.096, 7.242, 5.332], [6.136, 8.044, 7.853], [7.091, 1.838, 5.599], [2.564, 4.956, 13.52], [9.135, 4.276, 6.948], [0.604, 6.722, 5.819], [6.324, 7.329, 6.389], [3.176, 3.6, 8.583], [4.691, 4.048, 12.544], [9.957, 9.362, 11.567], [7.439, 2.423, 9.826], [7.843, 4.937, 8.966], [9.776, 2.42, 5.453], [7.762, 8.243, 10.215], [1.47, 0.158, 10.137], [1.421, 3.504, 6.618], [3.222, 7.095, 7.654], [9.37, 3.798, 11.017], [3.409, 7.758, 6.176], [8.639, 8.682, 7.784], [5.806, 1.798, 14.485], [4.869, 7.239, 5.668], [1.593, 8.354, 9.157], [10.0, 7.893, 5.554], [8.78, 8.806, 6.135], [3.223, 9.006, 11.135], [7.026, 10.352, 8.991], [6.921, 4.618, 11.339], [3.11, 3.671, 12.663], [5.048, 6.544, 12.025], [2.473, 3.776, 11.159], [5.224, 0.85, 7.008], [3.758, 9.966, 8.693], [2.839, 2.291, 13.368], [4.597, 4.967, 10.07], [0.204, 5.249, 5.198], [0.657, 6.54, 7.436], [2.565, 9.522, 9.758], [5.748, 2.313, 6.486], [9.359, 0.673, 9.989], [0.268, 1.108, 15.015], [3.974, 2.505, 19.665], [8.092, 2.326, 23.617], [8.834, 2.119, 16.392], [7.886, 5.692, 18.399], [5.048, 4.218, 19.404], [4.681, 7.894, 19.555], [6.438, 5.831, 19.882], [3.764, 0.595, 18.009], [2.842, 5.831, 23.611], [10.608, 7.312, 19.528], [10.534, 2.329, 23.56], [8.878, 8.814, 15.453], [8.094, 5.825, 23.612], [2.835, 9.33, 23.614], [10.487, 7.582, 21.603], [9.238, 7.578, 23.19], [3.93, 5.985, 19.057], [6.652, 9.326, 22.09], [1.263, 5.752, 19.974], [9.239, 0.575, 23.192], [4.419, 8.469, 17.648], [7.765, 4.073, 21.8], [6.119, 9.356, 19.917], [8.965, 0.282, 18.153], [3.986, 0.577, 23.19], [5.238, 0.576, 21.605], [7.767, 0.574, 21.804], [2.597, 2.354, 18.132], [5.238, 7.575, 21.603], [3.986, 7.579, 23.187], [3.988, 4.078, 23.191], [10.393, 0.709, 19.5], [6.3, 0.773, 17.678], [2.152, 2.431, 16.131], [1.402, 5.831, 22.084], [9.444, 0.116, 16.116], [7.043, 6.282, 16.669], [6.652, 5.825, 22.089], [7.766, 7.577, 21.802], [5.238, 4.077, 21.607], [10.489, 0.577, 21.604], [0.637, 9.286, 19.782], [10.535, 5.83, 23.557], [2.577, 5.631, 17.364], [9.238, 5.779, 19.939], [6.544, 4.024, 17.961], [2.516, 7.582, 21.796], [2.517, 0.58, 21.798], [3.866, 6.008, 15.868], [6.651, 2.323, 22.09], [7.819, 2.193, 18.111], [1.399, 9.331, 22.084], [6.495, 2.256, 19.91], [5.197, 0.706, 19.465], [10.53, 9.331, 23.559], [1.402, 2.33, 22.086], [2.841, 2.33, 23.616], [6.215, 8.736, 15.373], [9.288, 7.26, 17.948], [9.184, 2.393, 19.613], [2.96, 9.804, 15.981], [5.277, 9.326, 23.557], [9.239, 4.075, 23.187], [5.283, 2.326, 23.564], [5.284, 5.83, 23.563], [8.087, 9.326, 23.622], [2.517, 4.079, 21.8], [9.141, 4.226, 17.843], [10.423, 4.088, 19.494], [10.488, 4.076, 21.601], [2.311, 9.472, 17.876], [1.219, 2.402, 19.935], [2.324, 0.879, 14.696], [8.43, 2.108, 12.745], [1.256, 0.778, 18.063], [7.486, 7.377, 14.652], [9.327, 6.374, 14.861], [5.604, 4.911, 16.128], [10.392, 3.727, 13.495], [1.289, 4.073, 17.897], [7.205, 0.801, 14.612], [10.346, 7.492, 16.282], [1.111, 5.822, 15.774], [4.559, 0.998, 15.095], [5.075, 9.923, 16.37], [3.979, 4.003, 17.543], [0.483, 9.363, 16.689], [0.122, 3.284, 15.818], [1.555, 7.395, 17.907], [3.274, 9.19, 19.797], [5.867, 1.666, 12.848], [4.033, 6.553, 13.743], [0.526, 5.863, 13.516], [1.894, 10.08, 13.199]]}, "notes_on_the_results": {"known_limit": "Where our DFT code holds a lanthanide's 4f shell in the core, it uses pslibrary's PAW files with an added f projector. That projector was set by agreement with VASP, so a repeat in VASP isn't wholly independent. "}, "run_times": ["melt and quench of 2 cells with the learned potential PET-MAD, 64 runs (167 atoms): 2,020 to 5,222 s each on 4 vCPUs (AMD EPYC, Intel Xeon).", "r²SCAN relaxation in our DFT code, 128 runs (167 atoms): 122 to 805 s each on 16 vCPUs (AMD EPYC, Intel Xeon).", "HSE06 single point in our DFT code, 4 runs (167 atoms): 458 to 646 s each on 16 vCPUs (AMD EPYC)."]}